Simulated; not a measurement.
{"formula": "CsCu2I3", "space_group": "Cmcm", "property": "lattice thermal conductivity", "of": {"temperature_K": 300}, "method": {"name": "harmonic phonons by finite displacements in r²SCAN+rVV10", "program": "Our DFT code for the forces and phonopy 4.13 for the interpolation, with our own scripts for the force constants and sums", "known_error": "In our tests of r²SCAN, 11 of 136 crystals with a measured structure had an imaginary mode, and in 7 crystals whose lowest mode was at 20i to 73i cm⁻¹, VASP's lay within 9 cm⁻¹ of it."}, "notes": ["Wavevectors q are in the reciprocal axes of the conventional cell. After ≡ comes the shortest equivalent one.", "The values leave out spin–orbit coupling.", "The remaining notes are on the crystal's structure and ground state.", "r²SCAN binds monovalent Cu in halides too weakly against divalent Cu and the metal, by 0.3 to 0.5 eV for each Cu atom in our tests against measurement. So it makes the real CuCl, CuBr and CuI unstable, and halides with less Cu too stable.", "r²SCAN+rVV10 puts Cu's and Ag's filled d levels too high, so such a compound's gap is typically 1 to 2 eV too narrow, and can close."], "caution": "Some of these results are doubtful; see the notes after them.", "values": {"conductivity_W_per_m_K": null}, "structure": {"cell": {"a": 10.077, "b": 13.066, "c": 6.178}, "sites": [["Cs", "4c", 0, 0.1625, 0.25], ["Cu", "8e", 0.3709, 0, 0], ["I", "4c", 0, 0.63, 0.25], ["I", "8g", 0.2219, 0.8846, 0.25]], "relaxed_in": "r²SCAN+rVV10", "starting_structure": "a measured one from the Crystallography Open Database"}, "measured": ["The measured thermal conductivity of the lattice is 0.18 W/(m K), the low end of a range up to 0.20, from 300 to 523 K, by laser flash, on a sintered polycrystal (Shen et al., arXiv:2511.21172, 2025).", "Defects scatter too, so a real sample's value tends to lie below a perfect crystal's."], "ground_state": {"method": "r²SCAN+rVV10", "program": "our DFT code", "energy_above_hull_meV_per_atom": 6, "magnetic_order": "none"}, "notes_on_the_results": {"notes": ["No conductivity was calculated, since the Boltzmann equation needs every phonon to be real.", "There are imaginary modes at 5 of the 6 wavevectors that were calculated. The lowest calculated mode is 40i cm⁻¹ at the zone-boundary point q = (1, 0, 0) ≡ (0, 1, 0). It has 54% of its kinetic energy on Cu and 46% on I. Cu moves furthest. So the crystal would distort at 0 K, unless zero-point motion prevents it. Heat can make such a structure stable, which harmonic phonons can't show."]}, "run_times": {"this_property": ["Our DFT code, r²SCAN+rVV10 single point (12 atoms, 64 k-points): 19 s on 4 vCPUs (AMD EPYC).", "Our DFT code, r²SCAN+rVV10 single point, 48 runs: from 12 s (12 atoms, 64 k-points) to 46 s (24 atoms, 32 k-points) on 16 vCPUs, summing to 23 min.", "Our DFT code, r²SCAN DFPT permittivity and Born charges with their ground state (12 atoms, 48 k-points, further k-points of its own for the field's response): 24 s on 16 vCPUs (AMD EPYC).", "phonopy, phonon spectrum and thermal properties from given force constants (12 atoms): 3 s on 4 vCPUs (AMD EPYC).", "phonopy, phonon density of states from given force constants (12 atoms): 2 s on 4 vCPUs (AMD EPYC).", "Together these used 6.1 vCPU-hours."]}}